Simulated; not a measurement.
{"formula": "MoFe4Ni", "space_group": "F-43m", "property": "orbital make-up of the electronic states", "method": {"name": "r²SCAN, with Löwdin's projections of the states", "program": "our DFT code", "known_error": "In our tests on 61 crystals, our DFT code and VASP agreed within 0.05 eV on a centre and 1 point on a share nine times in ten, but another choice of orbitals often changes a share by 10 to 60% of itself, and typically moves a centre by 0.1 eV, or by 0.3 for an early metal's d and 0.7 for a metal's p."}, "notes": ["Our DFT code projects the states on free atoms' orbitals, made orthogonal by Löwdin's method, and our own script averages over energy, so counts and shares are approximate.", "A shell's centre is the mean energy of the middle 80% of its filled states, over all its element's atoms, and its marks are the means around their 10% and 90% points. Its count includes its share of the bonds, so a formally empty shell has one too.", "Energies are from the Fermi level, and states are counted down to −12 eV, or −17 for Mo 4d. A shell may have gaps between its marks, so its centre is a mean and needn't be a level. Weight in a distant band can pull a mark far out, and the centre too.", "Densities of states are of both spins, and are converged to about 5%, except beside narrow peaks and in dips. Those at the Fermi level are averaged over about 0.1 eV, so beside a steep edge they take in its tail.", "The rest of the states lies in shells that aren't named, such as most elements' outer s, or in no orbital, as between the atoms. Most metals' empty p shells aren't projected on, so their neighbours' counts and shares take in part of that weight.", "The remaining notes are on the crystal's structure and ground state.", "r²SCAN puts the magnetic metals Cr, Fe and Co too low in energy beside many of their compounds, so one that has been made can seem unstable, most of all where that element is among its competing phases.", "r²SCAN can give a metal moments that are too large, or that the real one lacks, and can choose the wrong order."], "structure": {"cell": {"a": 6.616}, "sites": [["Mo", "4a", 0, 0, 0], ["Fe", "16e", 0.625, 0.625, 0.625], ["Ni", "4c", 0.25, 0.25, 0.25]], "relaxed_in": "r²SCAN", "starting_structure": "a calculated one from the Alexandria database"}, "values": {"filled_shells": {"Mo 4d": {"electrons_per_atom": 5.3, "centre_eV": -2.89, "lower_mark_eV": -4.9, "upper_mark_eV": -0.6}, "Fe 3d": {"electrons_per_atom": 6.8, "centre_eV": -2.65, "lower_mark_eV": -4.7, "upper_mark_eV": -0.8}, "Ni 3d": {"electrons_per_atom": 8.8, "centre_eV": -1.85, "lower_mark_eV": -3.5, "upper_mark_eV": -0.6}}, "states_at_the_fermi_level_per_eV_per_atom": 0.79, "mean_states_per_eV_per_atom_in_ranges_from_the_fermi_level": {"−1.5 to 0 eV": 1.22, "−0.3 to 0 eV": 0.78, "0 to 0.3 eV": 0.73, "0 to 1.5 eV": 0.86}, "shares_at_the_fermi_level_percent": {"Fe 3d": 64, "Ni 3d": 16, "Mo 4d": 12, "the rest": 7}, "states_at_the_fermi_level_per_eV_per_atom_of_its_element": {"Mo 4d": 0.59, "Fe 3d": 0.77, "Ni 3d": 0.77}}, "ground_state": {"method": "r²SCAN", "program": "our DFT code", "energy_above_hull_meV_per_atom": 235, "magnetic_order": "ferrimagnetic"}, "notes_on_the_results": {"notes": ["Within 1.5 eV of the Fermi level the density of states, per eV and atom and averaged over about 0.1 eV, is highest (2.58) at the lower end of that range. Within 1.5 eV of the Fermi level it is lowest (0.47) at +0.45 eV."]}, "run_times": {"this_property": ["Our DFT code, r²SCAN single point with density of states (6 atoms, 9×9×9 k-mesh, 17×17×17 k-mesh for the density of states, spin-polarised): 82 s on 4 vCPUs (AMD EPYC)."]}}